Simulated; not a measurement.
{"material": "amorphous SiO₂/largely crystalline HfO₂ with an oxide layer of 50% Nb and 50% W", "family": "dipole layers between amorphous silica and largely crystalline hafnia", "design": {"dopant": "W", "codopant": "Nb", "share": 50}, "added_cations_1e14_per_cm2": {"Nb": 3.63, "W": 3.63}, "method": "Learned potentials made this structure. NEP89 quenched the two films, and PET-MAD relaxed them, and then, with every mass set to 25 u, melted the middle of the stack at 5000 K, held it at 3200 K for 4.5 ps, cooled it to 1400 K in 9 ps and then to 100 K, and relaxed it. r²SCAN at 500 eV (PAW, Γ point, dipole correction) then relaxed it for up to 12 steps, towards 0.12 eV/Å. Atoms tagged 0 stayed where the potentials put them, and those tagged 2 moved as one body. The undoped stacks' and crystalline oxides' values were calculated beforehand in the DFT code, with the same PAW files. A threshold shift is the vacuum step of a blank, which is the same stack with a layer of HfO₂, less this stack's.", "check_against_measurements": "This method missed its check: for six elements, differences between mean shifts were 0.32 V off, where 0.25 was allowed and predicting no change gives 0.44. That supports a large change's direction, and not its size. The other quantities are unchecked. No measured shift was compared for Nb. No measured shift was compared for W.", "limits": "There is no silicon channel, gate metal or fixed charge, and the layer was put at the interface by hand. The potentials have no explicit long-range electrostatics. PET-MAD's energies favour large dipoles more than r²SCAN's do, so it probably exaggerates differences between layers. The slab's free faces can set its gap. The melt's height is fixed by an assumed volume for each oxide, which the added thickness mostly repeats.", "note": "This is one small glass. Its step scatters from glass to glass by 0.6 to 1.2 V, depending on the layer, so only the mean of many is a prediction. A state's shares are as the DFT code divides it among the atoms, and another division would give other shares.", "zero_of_the_shifts": "The blank only adds HfO₂ to HfO₂, which should shift nothing, yet its vacuum step lies 0.26 ± 0.05 V from that of the stack with no layer, for an unknown cause. So the zero of these shifts is unsure by about that much, and those from the blank were mostly more negative than the measured ones. This layer's mean shift is negative from the blank and positive from the stack with no layer, so the calculation doesn't show which way it moves a threshold.", "threshold_shift_of_all_cells_V": {"mean": -0.251, "standard_error": 0.067, "cells": 125, "mean_from_the_stack_with_no_layer": 0.015}, "r2SCAN": {"vacuum_step_hafnia_less_silica_eV": -0.896, "slab_gap_eV": 2.959, "highest_filled_state_shares": {"O": 0.95, "Si": 0.0, "Hf": 0.05, "Nb": 0.0, "W": 0.0}, "lowest_empty_state_shares": {"O": 0.31, "Si": 0.0, "Hf": 0.06, "Nb": 0.59, "W": 0.04}, "threshold_shift_V": -0.371, "largest_force_left_eV_per_angstrom": 0.112, "dopants": {"Nb": {"effective_coordination_number": 5.01, "oxygen_bond_angstrom": 1.943, "share_of_its_oxygens_on_Si": 0.19, "share_of_its_oxygens_on_Hf": 0.67}, "W": {"effective_coordination_number": 4.35, "oxygen_bond_angstrom": 1.817, "share_of_its_oxygens_on_Si": 0.17, "share_of_its_oxygens_on_Hf": 0.5}}, "Si_O_Si_bridges": 44, "oxygens_on_one_Si": 8, "O_O_bonds": 0}, "structure_from_the_learned_potentials": {"cell_angstrom": [10.5, 10.5, 30.0], "elements": "O O Si O O O O O O Si Si O Si Si Si O O O Si O O O Si O O O Si Si O O Si O O O Si O Si O O Si O O O O O Si O Si O Si Si O O Si Si Si O O O O O Si O O O O Si Si O O O O Hf O O Hf Hf O O Hf O O O Hf O O O O O O O O O Hf O O O Hf Hf O O Hf O Hf O O Hf O Hf O Hf O O O Hf O Hf Hf O O O O O Hf Hf O Hf Hf Hf Hf O O O O O O Hf O O O O Hf O O O O Nb O O O O O O O W O W O O Nb O Nb W W Nb O O O O O O O O O", "tags": "011110111000001011111011111000010110111000100010011000110110111011010101211221211111222112112222112221111222212121111222221121121111112211222222111111111111111111111111111111", "positions_angstrom": [[4.499, 5.243, 7.93], [2.151, 2.524, 9.271], [6.942, 3.902, 11.0], [7.302, 5.906, 15.341], [0.179, 8.269, 13.254], [5.368, 9.921, 7.76], [8.126, 4.574, 11.914], [8.871, 0.459, 9.598], [9.532, 6.4, 10.698], [0.792, 3.009, 8.58], [7.914, 2.068, 6.306], [8.447, 5.785, 8.439], [2.76, 0.124, 5.566], [0.438, 2.083, 5.795], [8.878, 7.059, 9.362], [2.792, 8.955, 5.152], [2.206, 7.289, 14.381], [9.862, 8.259, 8.721], [0.598, 6.917, 14.052], [8.134, 6.908, 12.985], [10.091, 9.401, 11.066], [0.823, 3.657, 5.411], [3.471, 8.202, 10.619], [5.905, 0.976, 9.801], [1.969, 8.196, 11.273], [7.705, 2.855, 10.014], [2.817, 2.932, 10.656], [3.788, 9.513, 7.953], [1.086, 4.467, 7.861], [6.609, 2.054, 5.301], [2.963, 7.455, 5.983], [3.992, 6.812, 9.983], [4.731, 3.863, 5.676], [5.99, 2.853, 11.802], [4.548, 5.344, 9.578], [4.02, 1.155, 5.147], [2.67, 8.74, 15.078], [1.367, 0.045, 12.526], [4.478, 8.516, 11.82], [8.201, 5.135, 6.982], [9.337, 1.757, 5.553], [6.716, 5.608, 6.413], [9.484, 1.833, 11.833], [8.079, 3.522, 7.01], [2.84, 0.066, 7.185], [6.01, 0.874, 8.175], [6.066, 4.974, 10.119], [5.057, 2.26, 5.833], [9.622, 5.495, 6.212], [9.009, 1.951, 10.274], [5.34, 1.456, 11.265], [3.342, 8.028, 7.46], [1.396, 0.926, 5.105], [5.08, 5.308, 6.401], [0.823, 9.068, 12.008], [9.088, 5.874, 12.166], [7.493, 1.018, 7.496], [9.846, 0.785, 14.436], [3.177, 3.016, 17.953], [1.676, 6.366, 6.0], [5.66, 5.751, 12.913], [4.969, 9.437, 13.036], [10.086, 2.925, 9.577], [4.261, 6.503, 5.602], [3.496, 9.422, 9.549], [1.265, 2.588, 14.338], [0.707, 5.04, 6.349], [9.146, 9.369, 9.775], [0.707, 1.94, 7.377], [3.573, 4.325, 10.389], [5.08, 1.998, 7.446], [3.764, 1.73, 11.121], [9.088, 4.715, 23.356], [5.494, 10.226, 17.513], [6.427, 0.727, 15.025], [3.836, 2.128, 24.461], [7.336, 2.129, 24.463], [4.948, 7.018, 15.163], [5.585, 6.077, 24.836], [0.323, 6.34, 20.717], [2.002, 10.156, 21.297], [3.788, 4.802, 19.476], [9.131, 2.034, 20.471], [2.297, 2.927, 16.118], [0.332, 8.852, 23.08], [9.089, 3.273, 24.885], [3.836, 8.851, 23.077], [2.109, 2.065, 20.651], [4.833, 2.219, 20.136], [3.84, 6.129, 22.877], [5.252, 5.252, 17.215], [1.605, 2.921, 11.75], [7.33, 8.85, 23.078], [9.081, 9.964, 23.363], [7.334, 6.131, 22.877], [9.082, 0.829, 24.835], [0.466, 5.064, 19.182], [0.368, 0.821, 20.649], [5.584, 9.967, 23.366], [7.34, 3.601, 23.069], [2.085, 3.27, 24.879], [2.004, 3.7, 19.522], [7.464, 9.784, 19.32], [5.304, 3.566, 18.809], [0.309, 2.479, 18.914], [0.336, 6.131, 22.876], [5.589, 4.717, 23.354], [5.585, 0.832, 24.842], [0.333, 7.374, 24.466], [8.964, 7.429, 20.374], [3.834, 7.375, 24.466], [5.616, 10.273, 21.119], [9.08, 8.519, 24.89], [5.618, 5.046, 21.331], [7.285, 5.89, 17.36], [9.122, 5.056, 21.258], [7.413, 6.067, 20.816], [0.334, 2.128, 24.46], [2.084, 6.075, 24.832], [3.838, 3.599, 23.067], [2.084, 0.828, 24.833], [0.332, 0.88, 22.876], [0.505, 7.565, 18.753], [7.478, 0.781, 20.727], [7.331, 7.375, 24.467], [9.103, 10.208, 21.297], [9.223, 8.689, 18.746], [2.084, 9.962, 23.361], [2.436, 8.268, 18.675], [4.033, 6.293, 20.734], [5.833, 7.585, 20.655], [9.05, 6.758, 17.676], [7.231, 2.244, 19.154], [2.25, 7.373, 20.53], [3.842, 0.88, 22.878], [2.084, 8.518, 24.888], [3.724, 0.719, 20.793], [9.465, 9.362, 16.754], [7.332, 0.881, 22.879], [0.336, 3.6, 23.065], [5.581, 8.522, 24.895], [2.088, 4.714, 23.354], [9.085, 6.077, 24.834], [5.587, 3.275, 24.881], [6.243, 8.647, 13.665], [7.868, 8.298, 9.917], [3.861, 6.144, 16.382], [0.196, 10.04, 19.129], [4.23, 7.354, 18.79], [9.053, 1.382, 17.2], [3.159, 8.424, 16.585], [2.192, 6.362, 17.483], [3.221, 4.682, 15.502], [10.464, 5.722, 13.083], [10.428, 0.192, 15.991], [6.705, 7.721, 18.036], [5.361, 1.066, 16.311], [6.836, 5.022, 19.157], [3.762, 9.507, 14.146], [5.646, 8.858, 19.165], [1.105, 1.295, 16.75], [0.307, 5.891, 17.306], [6.502, 6.806, 13.944], [8.995, 2.585, 18.5], [0.619, 1.75, 12.864], [1.97, 4.922, 21.247], [0.044, 6.658, 15.538], [3.774, 9.749, 19.322], [1.306, 9.636, 15.3], [8.705, 4.141, 17.661], [5.844, 2.64, 17.04], [0.787, 4.216, 16.708], [3.716, 1.458, 15.644], [5.48, 0.334, 12.414]]}, "structure_after_r2SCAN": {"cell_angstrom": [10.5, 10.5, 30.0], "elements": "O O Si O O O O O O Si Si O Si Si Si O O O Si O O O Si O O O Si Si O O Si O O O Si O Si O O Si O O O O O Si O Si O Si Si O O Si Si Si O O O O O Si O O O O Si Si O O O O Hf O O Hf Hf O O Hf O O O Hf O O O O O O O O O Hf O O O Hf Hf O O Hf O Hf O O Hf O Hf O Hf O O O Hf O Hf Hf O O O O O Hf Hf O Hf Hf Hf Hf O O O O O O Hf O O O O Hf O O O O Nb O O O O O O O W O W O O Nb O Nb W W Nb O O O O O O O O O", "tags": "011110111000001011111011111000010110111000100010011000110110111011010101211221211111222112112222112221111222212121111222221121121111112211222222111111111111111111111111111111", "positions_angstrom": [[4.499, 5.243, 7.93], [2.165, 2.522, 9.248], [6.978, 3.87, 10.98], [7.406, 5.836, 15.288], [0.232, 8.198, 13.224], [5.368, 9.921, 7.76], [8.2, 4.536, 11.844], [8.912, 0.436, 9.576], [9.605, 6.378, 10.651], [0.792, 3.009, 8.58], [7.914, 2.068, 6.306], [8.447, 5.785, 8.439], [2.76, 0.124, 5.566], [0.438, 2.083, 5.795], [8.913, 7.054, 9.347], [2.792, 8.955, 5.152], [2.317, 7.202, 14.23], [9.886, 8.256, 8.702], [0.706, 6.83, 13.97], [8.238, 6.853, 12.95], [10.124, 9.38, 11.061], [0.823, 3.657, 5.411], [3.494, 8.176, 10.6], [5.926, 0.957, 9.797], [1.987, 8.135, 11.227], [7.724, 2.81, 9.99], [2.834, 2.91, 10.64], [3.788, 9.513, 7.953], [1.086, 4.467, 7.861], [6.609, 2.054, 5.301], [2.963, 7.455, 5.983], [4.032, 6.792, 9.969], [4.731, 3.863, 5.676], [6.049, 2.814, 11.806], [4.568, 5.318, 9.574], [4.02, 1.155, 5.147], [2.763, 8.602, 15.024], [1.447, -0.02, 12.49], [4.5, 8.483, 11.797], [8.201, 5.135, 6.982], [9.337, 1.757, 5.553], [6.716, 5.608, 6.413], [9.503, 1.783, 11.833], [8.079, 3.522, 7.01], [2.84, 0.066, 7.185], [6.01, 0.874, 8.175], [6.086, 4.922, 10.091], [5.057, 2.26, 5.833], [9.622, 5.495, 6.212], [9.034, 1.92, 10.276], [5.373, 1.429, 11.266], [3.342, 8.028, 7.46], [1.396, 0.926, 5.105], [5.08, 5.308, 6.401], [0.862, 9.015, 11.984], [9.173, 5.825, 12.111], [7.493, 1.018, 7.496], [9.935, 0.648, 14.389], [3.263, 2.882, 17.897], [1.676, 6.366, 6.0], [5.808, 5.65, 12.84], [5.04, 9.375, 13.01], [10.103, 2.914, 9.592], [4.261, 6.503, 5.602], [3.507, 9.412, 9.546], [1.329, 2.481, 14.303], [0.707, 5.04, 6.349], [9.179, 9.348, 9.772], [0.707, 1.94, 7.377], [3.586, 4.31, 10.387], [5.08, 1.998, 7.446], [3.806, 1.728, 11.099], [9.178, 4.553, 23.304], [5.58, 10.038, 17.475], [6.529, 0.576, 14.989], [3.927, 1.967, 24.409], [7.427, 1.968, 24.411], [5.037, 6.875, 15.083], [5.676, 5.916, 24.784], [0.42, 6.185, 20.664], [2.082, 9.978, 21.232], [3.892, 4.636, 19.444], [9.237, 1.874, 20.406], [2.412, 2.766, 16.071], [0.423, 8.69, 23.028], [9.179, 3.111, 24.833], [3.926, 8.689, 23.024], [2.193, 1.884, 20.563], [4.91, 2.038, 20.058], [3.93, 5.968, 22.825], [5.374, 5.082, 17.136], [1.625, 2.862, 11.73], [7.421, 8.688, 23.026], [9.171, 9.802, 23.311], [7.424, 5.969, 22.825], [9.172, 0.668, 24.783], [0.56, 4.93, 19.123], [0.45, 0.638, 20.592], [5.674, 9.806, 23.314], [7.431, 3.439, 23.017], [2.176, 3.109, 24.827], [2.092, 3.55, 19.472], [7.559, 9.641, 19.281], [5.408, 3.414, 18.775], [0.388, 2.356, 18.839], [0.427, 5.97, 22.824], [5.679, 4.556, 23.302], [5.675, 0.671, 24.79], [0.423, 7.212, 24.414], [9.076, 7.255, 20.288], [3.925, 7.214, 24.414], [5.708, 10.095, 21.042], [9.171, 8.357, 24.838], [5.725, 4.871, 21.274], [7.391, 5.747, 17.317], [9.215, 4.895, 21.206], [7.528, 5.907, 20.767], [0.425, 1.966, 24.407], [2.174, 5.914, 24.78], [3.929, 3.438, 23.015], [2.175, 0.667, 24.78], [0.423, 0.719, 22.824], [0.615, 7.438, 18.636], [7.584, 0.631, 20.688], [7.421, 7.213, 24.415], [9.187, 10.058, 21.26], [9.287, 8.499, 18.629], [2.174, 9.801, 23.308], [2.563, 8.078, 18.612], [4.159, 6.132, 20.684], [5.934, 7.43, 20.644], [9.181, 6.572, 17.579], [7.333, 2.095, 19.12], [2.355, 7.18, 20.444], [3.932, 0.719, 22.826], [2.174, 8.356, 24.836], [3.8, 0.552, 20.74], [9.518, 9.193, 16.655], [7.422, 0.719, 22.827], [0.427, 3.439, 23.013], [5.672, 8.36, 24.842], [2.178, 4.553, 23.302], [9.175, 5.916, 24.782], [5.677, 3.113, 24.828], [6.317, 8.562, 13.601], [7.905, 8.273, 9.928], [3.976, 5.977, 16.321], [0.195, 9.904, 19.054], [4.383, 7.195, 18.737], [9.141, 1.214, 17.12], [3.25, 8.212, 16.516], [2.342, 6.153, 17.474], [3.323, 4.531, 15.431], [10.562, 5.649, 12.994], [10.505, 0.043, 15.947], [6.894, 7.565, 18.066], [5.463, 0.894, 16.281], [6.936, 4.875, 19.105], [3.864, 9.418, 14.15], [5.759, 8.724, 19.174], [1.196, 1.147, 16.692], [0.441, 5.735, 17.239], [6.599, 6.724, 13.894], [9.085, 2.42, 18.434], [0.66, 1.665, 12.837], [2.043, 4.739, 21.194], [0.225, 6.524, 15.473], [3.868, 9.57, 19.282], [1.4, 9.479, 15.283], [8.793, 3.976, 17.603], [5.952, 2.457, 17.02], [0.895, 4.054, 16.655], [3.813, 1.284, 15.623], [5.512, 0.292, 12.4]]}, "run_times": ["melt and quench of 2 cells with the learned potential PET-MAD, 64 runs (174 atoms): 2,181 to 5,642 s each on 4 vCPUs (AMD EPYC, Intel Xeon).", "r²SCAN relaxation, 128 runs (174 atoms): 111 to 949 s each on 16 vCPUs (AMD EPYC, Intel Xeon).", "HSE06 single point, 4 runs (174 atoms): 442 to 530 s each on 16 vCPUs (AMD EPYC)."]}